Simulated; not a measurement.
{"formula": "MnPaP2N6", "space_group": "C2/c", "property": "magnetic ground state among collinear orders", "method": {"name": "r²SCAN", "program": "dft", "known_error": "On insulators without a U in our tests, it told rightly whether a magnet has a net moment or is an antiferromagnet in 124 of 135, missed measured ordered moments by 0.4 μB on average, and gave an order to 9 of 22 that really have none. Its competing phases and elements may have used any of our builds. Put on one zero, their energies agreed within 0.13 meV per atom in nine of ten, but about one magnetic run in fifty ended in another state."}, "notes": ["The moments are spins alone, and a site's is that within a sphere whose radius is about 0.4 of its atom's shortest bond.", "A label such as N1 counts that element's sites, in the structure's order.", "The values with spin–orbit coupling rest on a further run, with no atom moved and the spins started along c. All the others leave it out.", "Few compounds of Pa have been made, so a missing competing phase is likelier than usual."], "caution": "Some of these results are doubtful; see the notes after them.", "structure": {"cell": {"a": 9.848, "b": 8.957, "c": 5.188, "beta": 107.22}, "sites": [["Mn", "4e", 0, 0.092, 0.25], ["Pa", "4e", 0, 0.6947, 0.25], ["P", "8f", 0.2133, 0.4095, 0.2796], ["N", "8f", 0.1147, 0.0956, 0.6297], ["N", "8f", 0.132, 0.258, 0.1562], ["N", "8f", 0.1498, 0.47, 0.5225]], "relaxed_in": "r²SCAN", "starting_structure": "a calculated one from the Alexandria database"}, "values": {"magnetic_order": "antiferromagnetic", "kind_of_order_is_decided_in_this_method": true, "net_moment_μB_per_formula_unit": 0.0, "site_moments_μB": {"Mn": [3.23, -3.23], "N1": [0.03, -0.03]}, "with_spin_orbit": {"sizes_of_spin_moments_μB": {"Mn": 3.23}}, "without_it_on_the_same_k_points": {"sizes_of_spin_moments_μB": {"Mn": 3.23}}, "list_of_orders": [{"order": "the ground state's order (spins opposed in all of the Mn–Mn pairs at 3.09 Å, all at 5.60 Å and none at 6.66 Å)", "energy_meV_per_magnetic_atom": -55}, {"order": "spins opposed in all of the Mn–Mn pairs at 3.09 Å, half at 5.60 Å and half at 6.66 Å", "energy_meV_per_magnetic_atom": -53}, {"order": "spins opposed in all of the Mn–Mn pairs at 3.09 Å, none at 5.60 Å and all at 6.66 Å", "energy_meV_per_magnetic_atom": -53}, {"order": "spins opposed in half of the Mn–Mn pairs at 3.09 Å, all at 5.60 Å and half at 6.66 Å", "energy_meV_per_magnetic_atom": -31}, {"order": "parallel spins", "energy_meV_per_magnetic_atom": 0}]}, "ground_state": {"method": "r²SCAN", "program": "dft", "energy_above_hull_meV_per_atom": 0}, "notes_on_the_results": {"notes": ["By their coarse meshes of k-points, the list's energies can be several meV off.", "Spins are opposed in all of the Mn–Mn pairs at 3.07 Å. The spins form alternating (001) layers, 2.5 Å apart.", "This is the lowest state found from ten collinear starts. The list's distances and energies, per Mn, are from rougher runs with fewer k-points, on the structure relaxed from parallel spins. With the two compared states relaxed and with the full k-points, this state lies 57 meV per Mn below parallel spins. The list leaves out further states, from −31 up.", "Without a U, the gap in r²SCAN of a compound with moments on an open d shell can be several times too narrow."]}}